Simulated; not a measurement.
{"formula": "SiS2", "space_group": "I-42d", "property": "point defect", "of": {"defect": "Si vacancy"}, "method": {"name": "r²SCAN supercell at one k-point, searched from several starting structures in PBEsol, corrected for its size, and set against HSE06's band edges", "program": "VASP 6.6.1, with our DFT code for the band edges and the permittivity, and pydefect 0.10.1 for the correction", "known_error": "This sort of defect wasn't checked systematically, but donors' levels deeper than 0.1 eV were 0.4 eV from measured ones on average, and anion vacancies' 0.6 eV; formation energies were 0.5 eV off for Schottky and Frenkel pairs, nearly all in halides, and a like calculation of neutral oxygen vacancies was 0.8 eV off."}, "notes": ["Charges from +4 to −4 were calculated, in a supercell of 48 atoms whose images lie 11.1 Å apart. There, at one mean-value k-point, away from Γ, VASP relaxed 58 defect structures with PBEsol, and then, with r²SCAN, the best at each charge that the defect held. A relaxation stops, often at its first step in the second functional, once it is predicted to gain under 4 meV more in the first or 8 meV in the second, and that gain is counted. One that runs out of steps may have up to 50 meV left. The size correction (after Kumagai and Oba) uses a static permittivity of 6.7 to 7.7 by axis.", "At a charge of −2 or above, the vacancy's holes can bond the anions around it in many ways. So further starting structures brought those anions together, or moved one towards the empty site. The most promising new structures, if any, were also relaxed in r²SCAN, and count where it finds them clearly lower. A still lower one isn't ruled out.", "The remaining notes are on the crystal's structure and ground state.", "The measured crystal that matches it was made under high pressure, and may be only metastable at normal pressure.", "A real form can lie above another if it is made at high pressure or temperature. DFT can also misrank two forms, as r²SCAN puts rutile above anatase, and hcp Co above bcc.", "The gap in r²SCAN is typically 20 to 30% too narrow, by our tests."], "caution": "Some of these results are doubtful; see the notes after them.", "values": {"host_band_gap_eV": 4.2, "stable_charges": [2, 0, -1, -2, -3, -4], "further_charges_may_be_stable": true, "transition_levels": [{"charges": "+2/0", "above_valence_band_eV": 0.98, "below_conduction_band_eV": 3.22}, {"charges": "0/-1", "above_valence_band_eV": 2.62, "below_conduction_band_eV": 1.58}, {"charges": "-1/-2", "above_valence_band_eV": 2.7, "below_conduction_band_eV": 1.5}, {"charges": "-2/-3", "above_valence_band_eV": 3.73, "below_conduction_band_eV": 0.47}, {"charges": "-3/-4", "above_valence_band_eV": 3.81, "below_conduction_band_eV": 0.4}], "formation_energy_with_fermi_level_at_valence_band_top_eV": {"+3": 0.76, "+2": 0.31, "+1": 1.32, "0": 2.27, "-1": 4.89, "-2": 7.59, "-3": 11.33, "-4": 15.14}, "formation_energy_with_fermi_level_in_mid_gap_eV": 2.27, "growth_for_these_energies": {"favours_the_defect": "most", "chemical_potentials_from_elements_at_0_K_eV": {"Si": -2.22}, "in_equilibrium_with": ["elemental S"]}, "opposite_growth": {"chemical_potentials_from_elements_at_0_K_eV": {"Si": 0.0}, "in_equilibrium_with": ["elemental Si"], "adds_to_formation_energy_eV": 2.22}, "unpaired_electrons": {"+2": 0, "0": 0, "-1": 1, "-2": 0, "-3": 1, "-4": 0}, "capture_of_a_carrier": {"charge_before": -1, "captures": "hole", "zero_phonon_line_eV": 2.62, "relaxation_energy_eV": 1.37, "mean_phonon_energy_meV": 23, "huang_rhys_factor": 58.6, "classical_barrier_to_nonradiative_capture_eV": 0.28, "emission_peak_if_radiative_eV": 1.25, "emission_width_at_300_K_eV": 0.65}}, "structure": {"cell": {"a": 5.553, "c": 8.7}, "sites": [["Si", "4a", 0, 0, 0], ["S", "8d", 0.2177, 0.25, 0.125]], "relaxed_in": "r²SCAN", "starting_structure": "a measured one from the Crystallography Open Database"}, "ground_state": {"method": "r²SCAN", "program": "our DFT code", "energy_above_hull_meV_per_atom": 22, "magnetic_order": "none"}, "notes_on_the_results": {"notes": ["Aligned by the mean electrostatic potential, HSE06's valence-band top lies 0.46 eV below r²SCAN's, and its conduction-band bottom 0.19 eV above r²SCAN's, whose gap is 3.56 eV with the supercell's settings. Unless it is said below, a deep level stays put while those edges move, so its depth changes by that edge's shift.", "The level (+2/0) takes more than one electron at once, but there the charge +1 lies 0.03 eV higher, so near that a negative U isn't shown.", "At a charge of −4, its 4 nearest S (at first 2.14 Å away) move about 0.1 Å outwards. At a charge of −3, with one unpaired electron and 87% of the atoms' spin on two S, its 4 nearest S (at first 2.14 Å away) move by up to 0.2 Å outwards and 0.3 Å inwards. At a charge of −2, its 4 nearest S (at first 2.14 Å away) move by up to 0.2 Å outwards and 0.6 Å inwards, and two S have formed a bond of 2.10 Å. At a charge of −1, with one unpaired electron and 87% of the atoms' spin on two S, its 4 nearest S (at first 2.14 Å away) move by 0.1 to 0.5 Å inwards, and two S have formed a bond of 2.10 Å. At a charge of 0, its 4 nearest S (at first 2.14 Å away) move about 0.35 Å inwards, and 4 atoms have between them formed 2 S–S bonds of 2.11 Å.", "At a charge of −1 the defect can capture a hole from the valence-band top, which frees 2.62 eV. The atoms then move, by 5.2 amu^½ Å in mass-weighted distance, and give 1.37 eV to phonons, so the emission peaks at 1.25 eV. Of that relaxation, 0.12 eV is the correction for the cell's size, mostly for the ions' polarisation beyond it. The motion and its forces are only those within the cell. By the forces that set off that motion, the phonons' mean energy is 23 meV, and so the Huang–Rhys factor is 59. That makes the band 0.42 eV wide at half its height in the cold, and 0.65 eV at 300 K. The two states' parabolas cross 0.28 eV up, which is the classical barrier to capture without light. Any error in HSE06's gap passes into these energies. Stiff modes rule the phonons' mean energy, so the Huang–Rhys factor is a lower bound. In our tests in GaN, this method's emission peaks were 0.15 to 0.9 eV too low.", "With the Fermi level at the valence-band top, the formation energy is 1.71 eV at a charge of +4. By these runs that charge is never stable, and in a larger cell the defect may not keep it.", "With the Fermi level less than 0.43 eV below the conduction-band bottom its energy is below zero, so it would form until it had pushed the Fermi level back.", "The size correction reaches 5.3 eV, so the energy at a charge of −3 and −4 is less sure. The charges −1 and −3 are stable by 0.04 eV at most, which is within this method's error, so they may not all be stable. Its structure at a charge of +2 isn't described here, and may differ by bonds that are broken or made. HSE06 often makes so wide a gap too narrow, by a few tenths of an eV or, in the widest, by over 2 eV, so levels may lie further from one edge or both than is given, and one just inside the true gap may be missed. The edges' error also passes into the formation energies of charged states, and of those with a shallow or localised carrier.", "The remaining notes are on the crystal's structure and ground state.", "The crystal lies 22 meV per atom above another structure of this formula, one built by analogy with a form of GeS₂, in space group P2_1/c, whose strongest bonds, judged by their lengths, form layers."]}, "run_times": {"this_property": ["Our DFT code, r²SCAN single point (6 atoms, 75 k-points): 5 s on 4 vCPUs (AMD EPYC).", "Our DFT code, HSE06 single point with band energies (6 atoms, 75 k-points, bands at 2 k-points): 17 s on 16 vCPUs (AMD EPYC).", "Our DFT code, r²SCAN single point with band energies (6 atoms, 128 k-points, bands at 4 k-points): 5 s on 4 vCPUs (AMD EPYC).", "Our DFT code, r²SCAN DFPT Γ-point phonons, permittivity and Born charges with their ground state (6 atoms, 75 k-points, further k-points of its own for the field's response): 19 s on 4 vCPUs (AMD EPYC).", "pydefect, finite-size charge corrections, 57 runs: 1 to 4 s each on 4 vCPUs, summing to 2.3 min.", "Its runs, timed or not, include those on the perfect crystal, and any on an element, but not those behind its hull of competing phases."]}}